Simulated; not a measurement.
{"formula": "Sc2Fe3Al9", "space_group": "C2/c", "property": "orbital make-up of the electronic states", "method": {"name": "r²SCAN, with Löwdin's projections of the states", "program": "our DFT code", "known_error": "In our tests on 61 crystals, our DFT code and VASP agreed within 0.05 eV on a centre and 1 point on a share nine times in ten, but another choice of orbitals often changes a share by 10 to 60% of itself, and typically moves a centre by 0.1 eV, or by 0.3 for an early metal's d and 0.7 for a metal's p."}, "notes": ["Our DFT code projects the states on free atoms' orbitals, made orthogonal by Löwdin's method, and our own script averages over energy, so counts and shares are approximate.", "A shell's centre is the mean energy of the middle 80% of its filled states, over all its element's atoms, and its marks are the means around their 10% and 90% points. Its count includes its share of the bonds, so a formally empty shell has one too.", "Energies are from the Fermi level, and states are counted down to −12 eV, or −17 for Sc 3d and Al 3p. A shell may have gaps between its marks, so its centre is a mean and needn't be a level. Weight in a distant band can pull a mark far out, and the centre too.", "Densities of states are of both spins, and are converged to about 5%, except beside narrow peaks and in dips. Those at the Fermi level are averaged over about 0.1 eV, so beside a steep edge they take in its tail.", "The rest of the states lies in shells that aren't named, such as most elements' outer s, or in no orbital, as between the atoms. Most metals' empty p shells aren't projected on, so their neighbours' counts and shares take in part of that weight.", "The d shell of Sc is wide enough to take in part of the neighbours' states, so its weight in the filled states and at the Fermi level can be too high.", "The remaining notes are on the crystal's structure and ground state.", "r²SCAN puts the magnetic metals Cr, Fe and Co too low in energy beside many of their compounds, so one that has been made can seem unstable, most of all where that element is among its competing phases.", "r²SCAN can give a metal moments that are too large, or that the real one lacks, and can choose the wrong order."], "values": {"filled_shells": {"Sc 3d": {"electrons_per_atom": 2.0, "centre_eV": -1.85, "lower_mark_eV": -5.1, "upper_mark_eV": -0.4}, "Fe 3d": {"electrons_per_atom": 7.0, "centre_eV": -1.88, "lower_mark_eV": -3.6, "upper_mark_eV": -0.5}, "Al 3p": {"electrons_per_atom": 2.3, "centre_eV": -3.52, "lower_mark_eV": -7.6, "upper_mark_eV": -0.8}}, "states_at_the_fermi_level_per_eV_per_atom": 0.46, "mean_states_per_eV_per_atom_in_ranges_from_the_fermi_level": {"−1.5 to 0 eV": 0.75, "−0.3 to 0 eV": 0.47, "0 to 0.3 eV": 0.55, "0 to 1.5 eV": 0.4}, "shares_at_the_fermi_level_percent": {"Fe 3d": 45, "Al 3p": 28, "Sc 3d": 17, "the rest": 9}, "states_at_the_fermi_level_per_eV_per_atom_of_its_element": {"Sc 3d": 0.55, "Fe 3d": 0.97, "Al 3p": 0.2}}, "structure": {"cell": {"a": 12.837, "b": 7.259, "c": 10.109, "beta": 115.03}, "sites": [["Sc", "8f", 0.172, 0.0774, 0.2486], ["Fe", "4c", 0.25, 0.25, 0], ["Fe", "8f", 0.0867, 0.2403, 0.5042], ["Al", "4e", 0, 0.3448, 0.25], ["Al", "8f", 0.0586, 0.0806, 0.9253], ["Al", "8f", 0.0991, 0.4136, 0.0505], ["Al", "8f", 0.1101, 0.3122, 0.749], ["Al", "8f", 0.225, 0.4121, 0.4296]], "relaxed_in": "r²SCAN", "starting_structure": "a calculated one from the Alexandria database"}, "ground_state": {"method": "r²SCAN", "program": "our DFT code", "energy_above_hull_meV_per_atom": 59, "magnetic_order": "antiferromagnetic"}, "notes_on_the_results": {"notes": ["Within 1.5 eV of the Fermi level the density of states, per eV and atom and averaged over about 0.1 eV, is highest (1.03) at −0.75 eV. Within 1.5 eV of the Fermi level it is lowest (0.064) at +0.95 eV.", "The remaining notes are on the crystal's structure and ground state.", "Against the structure on which the magnetic orders were first compared, the lowest one's relaxation shifts atoms by up to 0.05 Å."]}, "run_times": {"this_property": ["Our DFT code, r²SCAN single point with density of states (56 atoms, 60 k-points, 378-point k-mesh for the density of states, spin-polarised): 10 min on 16 vCPUs (AMD EPYC)."]}}